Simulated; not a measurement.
{"formula": "Zr2RhAu", "space_group": "P4/mmm", "property": "magnetic ground state among collinear orders", "method": {"name": "r²SCAN", "program": "dft", "known_error": "On metals with no moment on V to Ni or in an f shell in our tests, it told rightly whether a magnet has a net moment or is an antiferromagnet in 4 of 7, gave moments to 7 of 18 that have no magnetic order, and made weak magnets' moments several times too large. Its competing phases and elements may have used any of our builds. Put on one zero, their energies agreed within 0.13 meV per atom in nine of ten, but about one magnetic run in fifty ended in another state."}, "notes": ["The moments are spins alone, and a site's is that within a sphere whose radius is about 0.4 of its atom's shortest bond.", "The values with spin–orbit coupling rest on a further run, with no atom moved and the spins started along c. All the others leave it out."], "caution": "Some of these results are doubtful; see the notes after them.", "structure": {"cell": {"a": 3.167, "c": 7.456}, "sites": [["Zr", "2g", 0, 0, 0.2333], ["Rh", "1c", 0.5, 0.5, 0], ["Au", "1d", 0.5, 0.5, 0.5]], "relaxed_in": "r²SCAN", "starting_structure": "a calculated one from the Alexandria database"}, "values": {"magnetic_order": "antiferromagnetic", "kind_of_order_is_decided_in_this_method": false, "net_moment_μB_per_formula_unit": 0.0, "site_moments_μB": {"Zr": [0.2, -0.2]}, "with_spin_orbit": {"sizes_of_spin_moments_μB": {"Zr": 0.18}}, "without_it_on_the_same_k_points": {"sizes_of_spin_moments_μB": {"Zr": 0.19}}, "list_of_orders": [{"order": "the ground state's order (spins opposed in all of the Zr–Zr pairs at 3.51 Å)", "energy_meV_per_magnetic_atom": -6.6}, {"order": "parallel spins (0.1 μB on Zr)", "energy_meV_per_magnetic_atom": 0}, {"order": "no moments", "energy_meV_per_magnetic_atom": 0.3}]}, "ground_state": {"method": "r²SCAN", "program": "dft", "energy_above_hull_meV_per_atom": 98}, "notes_on_the_results": {"notes": ["By their coarse meshes of k-points, the list's energies can be several meV off.", "The magnetic order is undecided, since the lowest states are too close to rank with confidence. The values are for one of them. Spins are parallel out to 3.17 Å, and opposed in all of the Zr–Zr pairs at 3.48 Å and in all at 3.98 Å. The spins form alternating (001) layers, 3.5 to 4.0 Å apart. Only some starts reach its moments, and DFT often gives such a metal moments that the real one lacks, so this one's may not be real.", "This is the lowest state found from 13 collinear starts. The list's distances and energies, per Zr, are from rougher runs with fewer k-points, on the structure to which parallel spins first relaxed. With the two compared states relaxed and with the full k-points, this state lies 2.2 meV per Zr below the state without moments."]}}